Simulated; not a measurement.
{"formula": "LaYV2O8", "space_group": "I-4m2", "property": "electronic permittivity and Born charges", "method": {"name": "HSE06 perturbation theory, with the ions held, on the structure from r²SCAN", "program": "dft", "known_error": "In our tests of HSE06 on 19 crystals without moments, the electronic permittivity was typically 2% from the measured one, and at worst 35% too low."}, "notes": ["The indices and the reflectance, at normal incidence, hold well below the gap and above the vibrations, and the polarisability is by Clausius and Mossotti's relation. A single permittivity is a mean over directions, and the single index and the reflectance follow from the mean electronic permittivity. The principal indices are listed lowest first, and the birefringence is their spread.", "Tensors have x along a and y in the plane of a and b, and a Born tensor is that of the atom at its site's listed position, with a row for each direction of the field. An element's sites are numbered in the structure's order.", "The structure's stability wasn't tested in HSE06.", "The remaining notes are on the crystal's structure and ground state.", "In our tests on thirteen oxides of pentavalent V, the gap in r²SCAN was from 13% narrower than the measured one to 30% wider, and more often wider."], "structure": {"cell": {"a": 7.304, "c": 6.412}, "sites": [["La", "2a", 0, 0, 0], ["Y", "2c", 0, 0.5, 0.25], ["V", "2b", 0, 0, 0.5], ["V", "2d", 0, 0.5, 0.75], ["O", "8i", 0.1848, 0, 0.6645], ["O", "8i", 0.3242, 0, 0.0747]], "relaxed_in": "r²SCAN", "starting_structure": "a guess, made by putting other elements into another crystal's structure, and relaxing or resizing it with learned potentials"}, "values": {"electronic_permittivity": 3.75, "refractive_index": 1.94, "principal_refractive_indices": [1.873, 1.873, 2.058], "birefringence": 0.185, "reflectance_below_the_gap": 0.102, "electronic_polarisability_Å3_per_formula_unit": 19.5, "electronic_permittivity_tensor": [[3.51, 0, 0], [0, 3.51, 0], [0, 0, 4.24]], "born_charges_e": [{"site": "La", "mean": 4.56, "tensor": [[4.32, 0, 0], [0, 4.32, 0], [0, 0, 5.04]]}, {"site": "Y", "mean": 4.4, "tensor": [[4.09, 0, 0], [0, 4.09, 0], [0, 0, 5.03]]}, {"site": "V1", "mean": 3.84, "tensor": [[3.45, 0, 0], [0, 3.45, 0], [0, 0, 4.61]]}, {"site": "V2", "mean": 4.1, "tensor": [[3.51, 0, 0], [0, 3.51, 0], [0, 0, 5.27]]}, {"site": "O1", "mean": -2.07, "tensor": [[-2.97, 0, -1.14], [0, -0.78, 0], [-1.14, 0, -2.47]]}, {"site": "O2", "mean": -2.15, "tensor": [[-3.13, 0, -1.27], [0, -0.81, 0], [-1.3, 0, -2.52]]}]}, "ground_state": {"method": "r²SCAN", "program": "dft", "energy_above_hull_meV_per_atom": 18, "magnetic_order": "none"}, "run_times": {"this_property": ["HSE06 single point (12 atoms, 3×3×3 k-mesh): 14 s on 16 vCPUs (AMD EPYC).", "HSE06 DFPT permittivity and Born charges with their ground state (12 atoms, 3×3×3 k-mesh, further k-points of its own for the field's response): 42 s on 16 vCPUs (AMD EPYC).", "Together these used 15 vCPU-minutes."]}}